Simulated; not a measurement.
{"formula": "La2MoO6", "space_group": "I4_1/acd", "property": "point defect", "of": {"defect": "interstitial H"}, "method": {"name": "HSE06 supercell at one k-point, with the atoms held where r²SCAN left them after a search in PBEsol, and corrected for its size", "program": "VASP 6.6.1, with our DFT code for the band gap and the permittivities, and pydefect 0.10.1 for the correction", "known_error": "This sort of defect wasn't checked systematically, but donors' levels deeper than 0.1 eV were 0.3 eV from measured ones on average, and anion vacancies' 0.5 eV."}, "notes": ["Charges from +1 to −1 were calculated, in a supercell of 144 atoms whose images lie 11.6 Å apart. There, at one mean-value k-point, away from Γ, VASP relaxed eleven defect structures with PBEsol, and then, with r²SCAN, the best at each charge that the defect held. A relaxation stops, often at its first step in the second functional, once it is predicted to gain under 4 meV more in the first or 8 meV in the second, and that gain is counted. One that runs out of steps may have up to 50 meV left. The size correction (after Kumagai and Oba) uses a static permittivity of 13.6 to 15.5 by axis.", "Only its likeliest places were calculated, so a lower one may have been missed. Only the nearest neighbours are listed, so longer bonds may be left out.", "In such a compound of Mo, HSE06's gap may be too wide as well as too narrow, and the levels' depths err with it.", "The remaining notes are on the crystal's structure and ground state.", "In a wide-gap oxide of Ti, V, Nb, Ta, Mo or W, the gap in r²SCAN is typically 0 to 15% below the measured edge of absorption, by our tests."], "caution": "Some of these results are doubtful; see the notes after them.", "values": {"host_band_gap_eV": 4.0, "stable_charges": null, "transition_levels": [{"charges": "+1/-1", "above_valence_band_eV": null, "below_conduction_band_eV": null}]}, "structure": {"origin_choice": 2, "cell": {"a": 5.8, "c": 32.116}, "sites": [["La", "16d", 0, 0.25, 0.0385], ["Mo", "8a", 0, 0.25, 0.375], ["O", "16e", 0.2439, 0, 0.25], ["O", "32g", 0.1667, 0.0816, 0.8398]], "relaxed_in": "r²SCAN", "starting_structure": "a calculated one from the Materials Project"}, "ground_state": {"method": "r²SCAN", "program": "our DFT code", "energy_above_hull_meV_per_atom": 0, "magnetic_order": "none"}, "notes_on_the_results": {"notes": ["VASP then ran HSE06 on three of the defect's structures and on the perfect cell, with the atoms held. Those are the states that were stable in r²SCAN or might become so, and the hybrid hasn't tested any other charge. The valence-band top is the perfect cell's highest level, moved by r²SCAN's step from its k-point to the true top, and the gap of 4.0 eV is HSE06's by our DFT code.", "As the Fermi level rises through the gap, the defect's charge seems to go from +1 to −1. (+1/−1) isn't settled: at a charge of 0, the study in r²SCAN, with self-interaction taken out, traps its electron, and the hybrid binds it less than that study does, and by under 0.6 eV if at all, on a structure from that study. Whatever that state's energy, the charges +1 and −1 cross 3.48 eV above the valence-band top and 0.53 eV below the conduction-band bottom, so the donor level is at least that deep. The charge of −1 may not be stable at all, since the state at a charge of 0 may lie lower.", "Counting from the valence-band top, the study from r²SCAN's energies, in the same gap, has (+1/0) at 2.99 eV; (0/−1) unsettled at 3.71 eV. That study's energy at a charge of 0 isn't plain r²SCAN's, whose self-interaction tends to spread a carrier. The trapped electron's energy is taken from its orbital, as calculated in the same structure without that carrier.", "At a charge of +1, it has 1 O at 1.04 Å. At a charge of −1, it has 1 Mo at 1.74 Å.", "With self-interaction taken out, the study in r²SCAN traps an electron 1.01 eV from the conduction-band bottom, at a charge of 0. Methods can differ by half an eV or more on such a carrier, even on one structure.", "These further numbers aren't settled. A state at a charge of 0 isn't counted, since a carrier is bound less than in r²SCAN with its self-interaction taken out. If it is counted, then by HSE06's own states, at +1, 0 and −1, the metastable (+1/0) lies 0.52 eV below the conduction-band bottom."]}, "run_times": {"this_property": ["Our DFT code, r²SCAN single point (36 atoms, 25 k-points): 23 s on 4 vCPUs (AMD EPYC).", "Our DFT code, HSE06 single point with band energies (36 atoms, 25 k-points, bands at 3 k-points): 5.9 min on 16 vCPUs (AMD EPYC).", "Our DFT code, r²SCAN single point with band energies (36 atoms, 49 k-points, bands at 4 k-points): 15 s on 16 vCPUs (AMD EPYC).", "Our DFT code, r²SCAN DFPT Γ-point phonons, permittivity and Born charges with their ground state (36 atoms, 25 k-points, further k-points of its own for the field's response): 2.3 min on 16 vCPUs (AMD EPYC).", "pydefect, finite-size charge corrections, 20 runs: 2 to 4 s each on 4 vCPUs, summing to 63 s.", "Its runs, timed or not, include those on the perfect crystal, and the semilocal search for the defect's structures."]}}